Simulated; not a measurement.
{"title": "A matched pair for the selective deposition of Ru: RuCp₂, with no inhibitor, on Ru(0001) and on AlN", "precursor": "RuCp₂ [bis(cyclopentadienyl)ruthenium]", "co-reactant": "H₂ [hydrogen]", "series": ["Selective deposition: each precursor, with no inhibitor, on two surfaces. The first is bare Ru(0001), and the second is AlN(0001), with NH₂ on three in four of the top Al atoms and NH₃ on the rest", "Selective deposition: RuCp₂ [bis(cyclopentadienyl)ruthenium], with no inhibitor, on two surfaces. The first is bare Ru(0001), and the second is each member in turn"], "method": "Plane-wave PAW DFT, on periodic slabs. Learned potentials quenched any glass and proposed the poses and paths, and r²SCAN+rVV10 refined the lowest, so it gives the structures, bond lengths and charges. The other functionals' energies are single points on those structures, with hybrids only where the slab has a gap. A lower pose or path may exist, and only a few sorts of first reaction were searched.", "known_errors": "Such calculations failed our test of whether they predict a measured selectivity. A kinetic rule, which we fixed beforehand, turned their energies into a call of growth on one surface, on the other, or with no selectivity. It was right for 22 of 50 published cases (44%), where always saying “no selectivity” is right for 25. Of the 25 selective cases it got 6 and had 3 backwards, and it called 9 of the other 25 selective. Where all the functionals agreed it was right for 19 of 38. On 24 further cases it got 11, as does that same guess. This tests the slabs, the energies and that rule together, and says nothing of any one energy's accuracy. The simpler comparisons of rates that are given here weren't tested themselves, and neither they nor the methods' agreement should be read as a forecast of whether or where a film grows. Each surface is one small, ideal patch, which is taken to stay as it is. A rate is that of the most reactive site that was found, however scarce, so a face with few such sites can seem as reactive as one with many. Steps, grain boundaries, dirt, later reactions, the precursor's decomposition in the gas and the growth of nuclei are left out, so a ratio of first steps' rates isn't a film's selectivity. This method's transition states missed our check against measurements: r²SCAN+rVV10 put 18 of 19, mostly of small molecules on silicon and metals, lower against the gas than experiments do, and was off by 0.38 eV on average (76% of their mean size, or 3.7 decades in a rate at 250 °C), and rev-vdW-DF2 by 0.30 eV (59%). A second check judged r²SCAN+rVV10's mean errors by pass marks that we fixed beforehand. Its measurements are mostly of small molecules, and its desorptions mostly of weakly bound ones, near 200 K. The 55 free-energy barriers to desorption from metals were 22% off, mostly too high, which passes, but is no better than guessing one value for all (rev-vdW-DF2 was 30% off, mostly too low, and misses). Without Au and Ag r²SCAN+rVV10's error is 32%, which would miss. The 31 on bare oxides and graphite were 18% off, which passes (rev-vdW-DF2 was 29% off, and misses). The 20 prefactors of desorption were 1.5 decades off, mostly too high, which only just passes, but is no better than guessing one value for all. The 16 free-energy barriers to a first reaction on metals were 26% off, mostly too low, which misses (rev-vdW-DF2 was 26% off, mostly too low, and misses). The 14 free-energy barriers to a layer's decomposition on metals were 51% off, mostly too high, which misses, and is no better than guessing one value for all (rev-vdW-DF2 was 50% off, and misses). The worst was four times too high, in a perfect layer that left its fragments no free site, and 3 more layers gave no value. The 10 chances that a precursor reacts at a collision were 4.2 decades off, too high in 8, which misses, and is no better than guessing one value for all (rev-vdW-DF2 was 4.0 decades off, too high in 8, and misses). About half of those references are our estimates from the dose that saturates a face, whereas the calculation is for its best site. The 12 chances that H₂ or CH₄ reacts at a collision with a metal were 1.6 decades off, too high in 12, which passes (rev-vdW-DF2 was 1.0 decades off, too high in 10, and passes). The 43 full layers' densities were 27% off, which misses. On metals the outcome was right for 42 of 43 molecules that react on heating, and 18 of 27 that leave whole, which misses. Another 5 of its slowest cases hadn't ended. No rate was checked for a precursor of Mo, Ru or Hf, on a native oxide, or for any precursor on a layer.", "definitions": "Energies are electronic ones, in eV, with no zero-point term. A binding energy, a top and a reaction energy count from the surface and the molecule apart, and are negative where they lie lower. A reaction's top is its highest saddle, or what stands in for one, and its products may lie higher still. Its barrier is that top above the whole molecule's bound state, as it's given. No barrier was searched between that state and the gas or a path's start, so the desorption barrier is taken as the binding's size. A reaction's values are those of the site where its path was followed, and its product may lie lower at another. A table of the fastest reaction's rates takes each method's own fastest at each temperature. A star marks what is bound to the surface, and ·H a molecule or ligand that has taken up a hydrogen.", "rates": {"about": "Rates are by transition-state theory, from each named method's energies on r²SCAN+rVV10's structures, with a value for each temperature. The spread is the range of the methods' logarithms. rev-vdW-DF2 and optB88-vdW are close kin, so their agreement shows little. Gases are ideal, with their translation, rigid rotation, symmetry number and spin. Calculated vibrations are r²SCAN+rVV10's harmonic ones, of the whole molecule and of the surface's light atoms that it engages. A small imaginary one counts as real, and any under 50 cm⁻¹ is raised to that. Every site is taken to cover 0.2 nm², to match the calculated one, to ignore its neighbours and to trap each molecule that strikes it while it's empty. Desorption follows from that by detailed balance. “At once” marks a constant over kT/h, about 10¹³ s⁻¹, where this theory fails and no spread is given. A reaction's rate is how fast an unreacted site is converted for good, if that were its only reaction. A product can fall back until its by-product leaves, or until a further step uses it up, which is assumed to take a second. Only the time that a site spends unreacted is counted, so a rate can exceed that step's. An H atom that splits off an arriving molecule on a metal is assumed not to return. The rate includes the wait for a molecule, so it can't exceed the collisions, and methods that all reach that limit may still differ on the barrier. Tunnelling, other conformers and a weakly bound molecule's free gliding are left out, so the spread isn't the whole error. These are single steps on an ideal face, and not rates of growth.", "celsius": [150, 250, 350], "pressures_Pa": {"precursor": 10, "co-reactant": 100}}, "surfaces": {"Ru(0001)": {"is": "bare Ru(0001)", "work_function_eV": {"r²SCAN+rVV10": 5.15}}, "AlN": {"is": "AlN(0001), with NH₂ on three in four of the top Al atoms and NH₃ on the rest", "note": "The slab is undoped, so the field of the crystal's spontaneous polarisation isn't screened by carriers. Its lowest empty level lies at its back, which narrows its gap and can take an adsorbate's electron.", "slab's_band_edges_from_the_vacuum_eV": {"r²SCAN+rVV10": {"highest_filled": -5.23, "lowest_empty": -2.35}, "HSE06-D3(BJ)": {"highest_filled": -5.87, "lowest_empty": -2.41}}}}, "precursor_on_the_clean_surfaces": {"Ru(0001)": {"cell": "1.01 nm², 64 atoms before the gas, 3×3 k-points and 510 eV", "doubts": ["Some of these results are doubtful; see the notes after them."], "whole_molecule": {"held_by": "3 bonds between its Ru and the face's Ru and 6 bonds between its C and the face's Ru", "shortest_distances_Å": {"its Ru to the face's Ru": 2.47, "its C to the face's Ru": 2.13}, "its_most_stretched_bond": "Ru–C, by 111%", "bader_charge_of_the_bound_molecule_e": -0.47, "binding_energy_eV": {"r²SCAN+rVV10": -2.71, "rev-vdW-DF2": -2.33, "optB88-vdW": -2.21, "spread": "0.50 eV (18%)"}, "vibrations": "calculated"}, "fastest_reaction_by_r²SCAN+rVV10_at_250_C": {"equation": "RuCp₂ → C₁₀H₉Ru* + H*, by C–H scission", "doubts": ["Some of these results are doubtful; see the notes after them."], "sort": "scission of one of its C–H bonds", "lengths_at_its_top_Å": {"C–H, parting": 1.55}, "bader_charge_of_the_gas's_atoms_at_its_end_e": -0.76, "vibrations": "calculated", "log10_prefactor_per_second_at_250_C": 12.5, "notes_on_the_results": {"doubts": ["By r²SCAN+rVV10 at 250 °C its H could return within a second, so its rate holds only if that H is carried off."]}}, "log10_rate_of_the_fastest_reaction_per_site_per_second": {"r²SCAN+rVV10": [4.2, 4.2, 4.1], "rev-vdW-DF2": [4.2, 4.2, 4.1], "optB88-vdW": [4.2, 4.2, 4.1], "spread": [0.0, 0.0, 0.0]}, "notes_on_the_results": {"doubts": ["The bound molecule comes within 2.9 Å of its periodic image, so its energy includes that contact.", "The bound molecule has a bond far longer than in the gas (Ru–C, by 111%), so it's only loosely called whole. Its binding, and the barriers that count from it, are those of a molecule that has already opened or partly come apart."]}}, "AlN": {"cell": "1.00 nm², 144 atoms before the gas, 1×1 k-points and 510 eV", "whole_molecule": {"held_by": "no bond or hydrogen bond, going by distances", "shortest_distances_Å": {"its H to the face's H": 2.21}, "bader_charge_of_the_bound_molecule_e": -0.02, "binding_energy_eV": {"r²SCAN+rVV10": -0.56, "rev-vdW-DF2": -0.47, "optB88-vdW": -0.65, "HSE06-D3(BJ)": -0.59, "ωB97M-V": -0.65, "spread": "0.18 eV (32%)"}, "vibrations": "calculated", "desorption": {"log10_prefactor_per_second_at_250_C": 16.2, "log10_rate_constant_per_second": {"r²SCAN+rVV10": [10.8, 11.9, 12.6], "rev-vdW-DF2": [12.0, 12.8, "at once"], "optB88-vdW": [9.8, 11.1, 11.9], "HSE06-D3(BJ)": [10.5, 11.6, 12.3], "ωB97M-V": [9.8, 11.1, 11.9], "spread": [2.2, 1.7, null]}}}, "fastest_reaction_by_r²SCAN+rVV10_at_250_C": {"equation": "N–H* + RuCp₂ → N–Ru(C₅H₅)* + CpH", "sort": "exchange of its C₅H₅ with the face's N–H", "lengths_at_its_top_Å": {"N–H, parting": 1.51, "H–C, forming": 1.25, "Ru–N, forming": 2.35}, "reaction_energy_with_the_by_product_in_the_gas_eV": {"r²SCAN+rVV10": 1.18, "rev-vdW-DF2": 1.21, "optB88-vdW": 1.0, "HSE06-D3(BJ)": 1.1, "spread": "0.21 eV (18%)"}, "the_same_with_the_product_settled_to_a_lower_form_which_the_rates_do_not_use_eV": {"r²SCAN+rVV10": 1.02, "rev-vdW-DF2": 1.05, "optB88-vdW": 0.84, "HSE06-D3(BJ)": 0.94, "spread": "0.21 eV (21%)"}, "desorption_barrier_of_the_by_product_eV": "The products lie under 0.1 eV higher apart than where the path ended, which may be a strained state.", "vibrations": "calculated", "log10_prefactor_per_second_at_250_C": 12.8}, "log10_rate_of_the_fastest_reaction_per_site_per_second": {"r²SCAN+rVV10": [-35.0, -28.2, -23.6], "rev-vdW-DF2": [-35.3, -28.5, -23.8], "optB88-vdW": [-32.2, -25.9, -21.7], "HSE06-D3(BJ)": [-37.0, -29.8, -24.9], "spread": [4.8, 3.9, 3.2]}}}, "co_reactant_on_the_clean_surface": {"Ru(0001)": {"cell": "1.01 nm², 64 atoms before the gas, 3×3 k-points and 510 eV", "doubts": ["Some of these results are doubtful; see the notes after them."], "whole_molecule": {"held_by": "2 bonds between its H and the face's Ru", "shortest_distances_Å": {"its H to the face's Ru": 1.7}, "its_most_stretched_bond": "H–H, by 28%", "bader_charge_of_the_bound_molecule_e": -0.07, "binding_energy_eV": {"r²SCAN+rVV10": -0.68, "rev-vdW-DF2": -0.51, "optB88-vdW": -0.43, "spread": "0.25 eV (37%)"}, "vibrations": "calculated", "desorption": {"log10_prefactor_per_second_at_250_C": 14.7, "log10_rate_constant_per_second": {"r²SCAN+rVV10": [7.1, 8.5, 9.5], "rev-vdW-DF2": [9.1, 10.2, 10.9], "optB88-vdW": [10.1, 11.0, 11.6], "spread": [3.0, 2.5, 2.1]}}}, "fastest_reaction_by_r²SCAN+rVV10_at_250_C": {"equation": "H₂ → H* + H*", "doubts": ["Some of these results are doubtful; see the notes after them."], "sort": "scission of its H–H bond", "lengths_at_its_top_Å": {"H–H, parting": 1.17}, "bader_charge_of_the_gas's_atoms_at_its_end_e": -0.56, "barrier_eV": {"r²SCAN+rVV10": 0.02, "rev-vdW-DF2": 0.03, "optB88-vdW": 0.04, "spread": "0.02 eV"}, "top_eV": {"r²SCAN+rVV10": -0.66, "rev-vdW-DF2": -0.48, "optB88-vdW": -0.38, "spread": "0.28 eV (42%)"}, "reaction_energy_eV": {"r²SCAN+rVV10": -1.38, "rev-vdW-DF2": -1.17, "optB88-vdW": -1.04, "spread": "0.34 eV (25%)"}, "vibrations": "calculated", "notes_on_the_results": {"doubts": ["By r²SCAN+rVV10 at 250 °C its H could return within a second, so its rate holds only if that H is carried off."]}}, "log10_rate_of_the_fastest_reaction_per_site_per_second": {"r²SCAN+rVV10": [6.3, 6.2, 6.2], "rev-vdW-DF2": [6.3, 6.2, 6.2], "optB88-vdW": [6.3, 6.2, 6.2], "spread": [0.0, 0.0, 0.0]}, "notes_on_the_results": {"doubts": ["The bound molecule has a bond far longer than in the gas (H–H, by 28%), so it's only loosely called whole."]}}}, "co_reactant_on_what_the_precursor_leaves_at_250_C": {"AlN": {"the_fragment": "It's the product of N–H* + RuCp₂ → N–Ru(C₅H₅)* + CpH. The fragment is taken as given. By r²SCAN+rVV10 at 250 °C and 10 Pa it forms at 10^-28.2 s⁻¹ for each site. An atom that is called the face's may be the fragment's.", "cell": "1.00 nm², 154 atoms before the gas, 1×1 k-points and 510 eV", "whole_molecule": {"held_by": "no bond or hydrogen bond, going by distances", "shortest_distances_Å": {"its H to the face's N": 2.82}, "bader_charge_of_the_bound_molecule_e": 0.0, "binding_energy_eV": {"r²SCAN+rVV10": -0.07, "rev-vdW-DF2": -0.07, "optB88-vdW": -0.1, "HSE06-D3(BJ)": -0.09, "spread": "0.03 eV"}, "vibrations": "calculated", "desorption": {"log10_prefactor_per_second_at_250_C": 12.5, "log10_rate_constant_per_second": {"r²SCAN+rVV10": [12.8, 12.8, 12.7], "rev-vdW-DF2": [12.8, 12.7, 12.7], "optB88-vdW": [12.5, 12.5, 12.5], "HSE06-D3(BJ)": [12.6, 12.6, 12.6], "spread": [0.3, 0.3, 0.2]}}}, "fastest_reaction_by_r²SCAN+rVV10_at_250_C": {"equation": "Ru(C₅H₅)* + H₂ → RuH* + CpH", "doubts": ["Its top is the highest structure on the lowest way through all that DFT's search calculated, and may be no true saddle.", "Some of these results are doubtful; see the notes after them."], "sort": "transfer of its hydrogen to the fragment's C₅H₅", "lengths_at_its_top_Å": {"H–H, parting": 0.77, "H–C, forming": 3.61, "Ru–H, forming": 2.04}, "reaction_energy_with_the_by_product_in_the_gas_eV": {"r²SCAN+rVV10": 3.3, "rev-vdW-DF2": 3.29, "optB88-vdW": 3.25, "HSE06-D3(BJ)": 2.98, "spread": "0.32 eV (10%)"}, "vibrations": "calculated", "log10_prefactor_per_second_at_250_C": 10.7, "notes_on_the_results": {"doubts": ["An approximate top stands in for its transition state, so its rate is rough. By r²SCAN+rVV10 at 250 °C its product mostly falls back, so its rate rests on the assumed further step, and would be higher if that is quicker."]}}}}, "comparison": {"about": "These are calculated steps on ideal slabs, and no forecast of whether or where a film grows, even where the methods agree. A rule that we built on such steps called 22 of 50 published cases of selective deposition rightly (44%), where always saying “no selectivity” gets 25. What follows comes from the same states as the rates above. The precursor's uptake is how often an empty site gains it for at least a second. Where the bound molecule stays that long, every collision is assumed to count, less any that a calculated saddle before that state turns back. Otherwise it's the collisions times the chance of its likeliest reaction that leaves its central atom there. It has a range where a product can fall back or carry that atom off, or where the whole molecule, if it ignored its neighbours, would fill most sites but leaves within a second, as the further step that uses that state up takes a second or no time. Where r²SCAN+rVV10 has a by-product leave within that second, its calculated exit is the further step, and gives no range.", "log10_of_the_precursor's_uptake_on_Ru(0001)_over_that_on_AlN": {"r²SCAN+rVV10": [39.3, 32.4, 27.7], "rev-vdW-DF2": [39.5, 32.6, 27.9], "optB88-vdW": [36.4, 30.1, 25.8], "spread": [3.1, 2.5, 2.1]}, "at_250_C": "By r²SCAN+rVV10, on Ru(0001) the precursor binds by 2.7 eV and stays, and is assumed to be taken up at every collision, which is an upper limit, as any barrier on its way in is left out. On Ru(0001) its bound state already has a bond far longer than in the gas, and so is partly reacted. On AlN the precursor is taken up by reacting (N–H* + RuCp₂ → N–Ru(C₅H₅)* + CpH), at under 10^-10 s⁻¹. Its calculated uptake is at least tenfold faster on Ru(0001) by all 3 methods."}}